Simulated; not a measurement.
{"formula": "Ni3Cu", "space_group": "Pmmm", "property": "Bader charges", "method": {"name": "r²SCAN, with Bader's analysis of the density", "program": "our DFT code", "known_error": "In our tests on over 100 crystals, our DFT code's and VASP's mean charges of an element differed by 0.01 e in the median, and by about 0.3 e at most, in perchlorates, where our DFT code's match a calculation with all the electrons."}, "notes": ["A Bader charge is not an oxidation state: in a salt it's usually smaller, and in an alloy it also counts how the atoms share the space.", "Our own script averages the atoms' charges, and gives any maximum of the density on a bond between two like atoms of a non-metal or metalloid to those atoms.", "Electrons between the atoms, as in an electride, count as an atom's unless the density has a maximum there.", "The remaining notes are on the crystal's structure and ground state.", "r²SCAN can give a metal moments that are too large, or that the real one lacks, and can choose the wrong order."], "caution": "The crystal's structure or ground state is in some doubt; see the notes after the results.", "values": {"mean_charges_e": {"Ni": -0.01, "Cu": 0.02}, "mean_basin_volumes_Å3": {"Ni": 10.7, "Cu": 10.7}}, "structure": {"cell": {"a": 2.476, "b": 3.488, "c": 4.965}, "sites": [["Ni", "1a", 0, 0, 0], ["Ni", "2t", 0.5, 0.5, 0.2452], ["Cu", "1c", 0, 0, 0.5]], "relaxed_in": "r²SCAN", "starting_structure": "a calculated one from the Alexandria database"}, "ground_state": {"method": "r²SCAN", "program": "our DFT code", "energy_above_hull_meV_per_atom": 44, "magnetic_order": "ferromagnetic"}, "notes_on_the_results": {"notes": ["The remaining notes are on the crystal's structure and ground state.", "Another structure of this formula, one from Alexandria in space group R-3m, lies 18 meV per atom below the crystal."]}, "run_times": {"this_property": ["Our DFT code, r²SCAN single point with Bader charges (4 atoms, 4,800 k-points, spin-polarised): 41 s on 16 vCPUs (AMD EPYC)."]}}